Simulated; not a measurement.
{"formula": "La6Zn2N", "space_group": "P2_1/c", "property": "electric field gradients and quadrupole couplings", "method": {"name": "r²SCAN", "program": "dft", "known_error": "These runs use the DFT code's usual PAW data, as the ground state did."}, "notes": ["The gradients are for atoms at rest. Vzz is the tensor's principal value of largest size. A coupling is the size of eQVzz/h, for the isotope's tabulated quadrupole moment Q (Stone, IAEA, INDC(NDS)-0833, 2021). A site's number counts its element's sites in the structure's order.", "At La1, La2, La3 and Zn, a coarser mesh of k-points may change the gradient by up to a quarter, or by 0.04 × 10²¹ V/m² where it is small.", "The gradients are those of the magnetic state, whose order, uneven filling of the orbitals or slight distortion can give a site a gradient or an asymmetry that the structure's symmetry forbids. Where it makes a site's atoms differ, the largest is given. An NQR line leaves out the hyperfine field of that order, which would split it."], "caution": "Some of these results are doubtful; see the notes after them.", "values": {"sites": {"La1": {"Vzz_1e21_V_per_m2": 13.0, "asymmetry": 0.89, "isotope": "139La", "quadrupole_coupling_size_MHz": 64.9, "highest_NQR_line_MHz": 12.7}, "La2": {"Vzz_1e21_V_per_m2": 8.73, "asymmetry": 0.99, "isotope": "139La", "quadrupole_coupling_size_MHz": 43.5, "highest_NQR_line_MHz": 8.33}, "La3": {"Vzz_1e21_V_per_m2": -11.5, "asymmetry": 0.23, "isotope": "139La", "quadrupole_coupling_size_MHz": 57.4, "highest_NQR_line_MHz": 12.2}, "Zn": {"Vzz_1e21_V_per_m2": 4.03, "asymmetry": 0.45, "isotope": "67Zn", "quadrupole_coupling_size_MHz": 11.9, "highest_NQR_line_MHz": 3.44}, "N": {"Vzz_1e21_V_per_m2": 0.52, "asymmetry": 0.46, "Vzz_axis": "towards a neighbouring La", "isotope": "14N", "quadrupole_coupling_size_MHz": 0.256, "highest_NQR_line_MHz": 0.222}}}, "structure": {"cell": {"a": 6.78, "b": 7.391, "c": 12.491, "beta": 121.78}, "sites": [["La", "4e", 0.1339, 0.205, 0.4507], ["La", "4e", 0.2617, 0.6788, 0.45], ["La", "4e", 0.3491, 0.0197, 0.2328], ["Zn", "4e", 0.181, 0.0864, 0.7411], ["N", "2a", 0, 0, 0]], "relaxed_in": "r²SCAN", "starting_structure": "a calculated one from the Alexandria database"}, "ground_state": {"method": "r²SCAN", "program": "dft", "energy_above_hull_meV_per_atom": 54, "magnetic_order": "ferromagnetic", "kind_of_order_is_decided_in_this_method": false}, "notes_on_the_results": {"notes": ["By Löwdin's projections in the DFT code, N's p orbital along the axis of Vzz holds 1.35 electrons, and the two across it 1.36 each on average. These counts move charge from anions to cations, so they compare only between sites with like neighbours, and to about 0.03 electron. In our tests an imbalance of under 0.2 electron followed the gradient poorly.", "Where the asymmetry is near 1, Vzz's sign and axis say little.", "The remaining notes are on the crystal's structure and ground state.", "The magnetic order is undecided, since the lowest states are too close to rank with confidence. DFT often gives a metal weak moments that the real one lacks, so this one's may not be real."]}, "run_times": {"this_property": ["r²SCAN single point with electric field gradients (18 atoms, 360 k-points, spin-polarised): 5.7 min on 16 vCPUs (Intel Xeon).", "r²SCAN single point with electric field gradients on a coarser k-mesh as a check (18 atoms, 180 k-points, spin-polarised): 4.6 min on 16 vCPUs (Intel Xeon).", "r²SCAN single point, 2 runs (18 atoms, 180 k-points, spin-polarised): 2.7 to 3.1 min each on 16 vCPUs (AMD EPYC).", "Together these used 4.3 vCPU-hours."]}}